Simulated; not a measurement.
{"formula": "C8H9NO9Zn", "space_group": "P-1", "property": "relaxed structure and formation energy", "method": {"name": "r²SCAN+rVV10", "program": "dft", "known_error": "On molecular and organic crystals with hydrogen in our tests, none with a Hubbard U, it put 14 formation energies 0.1 eV per atom below their measured enthalpies, and made volumes 5% too small, on average. Its competing phases and elements may have used one too. Put on one zero, their energies agreed within 0.13 meV per atom in nine of ten, but about one magnetic run in fifty ended in another state."}, "notes": ["The hull is built from a list of measured and predicted phases of these elements, in the same method. Most of those were relaxed by a learned potential and then loosely by DFT, which in a few left the potential's cell as it was.", "The formation energy leaves out zero-point energy, which matters with so much hydrogen.", "An organic compound can lie far above the hull and still keep, since its bonds change only over high barriers.", "The groups are judged by their atoms' distances, and leave out bonds to metals.", "A label such as H1 counts that element's sites, in the structure's order.", "The formation energy is relative to N₂ molecules, H₂ molecules, hcp Zn, graphite and O₂ molecules.", "Our list of phases has no other structure of this formula, so none was compared.", "The gap in r²SCAN+rVV10 is typically 20 to 30% too narrow, by our tests."], "structure": {"cell": {"a": 6.878, "b": 7.21, "c": 10.612, "alpha": 97.47, "beta": 91.79, "gamma": 100.31}, "sites": [["N", "2i", 0.158, 0.139, 0.0931], ["H", "2i", 0.029, 0.4887, 0.3384], ["H", "2i", 0.0942, 0.1369, 0.44], ["H", "2i", 0.135, 0.3389, 0.5263], ["H", "2i", 0.1934, 0.9452, 0.2744], ["H", "2i", 0.1818, 0.513, 0.1004], ["H", "2i", 0.2501, 0.4726, 0.3171], ["H", "2i", 0.2738, 0.005, 0.8679], ["H", "2i", 0.2862, 0.6993, 0.925], ["H", "2i", 0.3509, 0.0999, 0.3542], ["Zn", "2i", 0.2645, 0.7789, 0.4863], ["C", "2i", 0.2239, 0.4448, 0.011], ["C", "2i", 0.2242, 0.2502, 0.993], ["C", "2i", 0.2773, 0.1566, 0.8807], ["C", "2i", 0.2821, 0.547, 0.9125], ["C", "2i", 0.3279, 0.2589, 0.7807], ["C", "2i", 0.3324, 0.4556, 0.797], ["C", "2i", 0.3752, 0.1539, 0.6574], ["C", "2i", 0.3862, 0.5759, 0.693], ["O", "2i", 0.0351, 0.2262, 0.4975], ["O", "2i", 0.055, 0.2035, 0.1732], ["O", "2i", 0.16, 0.5633, 0.3308], ["O", "2i", 0.2055, 0.9809, 0.0917], ["O", "2i", 0.244, 0.9915, 0.3614], ["O", "2i", 0.2475, 0.5754, 0.6107], ["O", "2i", 0.3218, 0.9763, 0.6428], ["O", "2i", 0.4449, 0.3251, 0.2995], ["O", "2i", 0.4646, 0.251, 0.5789]], "relaxed_in": "r²SCAN+rVV10", "before_relaxation": {"source": "a measured one from the Crystallography Open Database", "space_group": "P-1", "cell": {"a": 7.076, "b": 7.295, "c": 10.86, "alpha": 97.32, "beta": 91.59, "gamma": 100.62}, "sites": [["N", "2i", 0.1716, 0.1367, 0.0847], ["H", "2i", 0.0498, 0.4961, 0.3324], ["H", "2i", 0.0719, 0.1506, 0.4468], ["H", "2i", 0.1122, 0.3268, 0.5284], ["H", "2i", 0.1866, 0.9329, 0.295], ["H", "2i", 0.1943, 0.4977, 0.0762], ["H", "2i", 0.251, 0.4996, 0.3153], ["H", "2i", 0.2803, 0.0283, 0.8655], ["H", "2i", 0.2883, 0.6706, 0.915], ["H", "2i", 0.3278, 0.086, 0.3584], ["Zn", "2i", 0.2664, 0.776, 0.4883], ["C", "2i", 0.2302, 0.4395, 0.0016], ["C", "2i", 0.2315, 0.2477, 0.9836], ["C", "2i", 0.2799, 0.1567, 0.8739], ["C", "2i", 0.2845, 0.5414, 0.9045], ["C", "2i", 0.3287, 0.2582, 0.7752], ["C", "2i", 0.3334, 0.453, 0.7913], ["C", "2i", 0.3759, 0.1528, 0.6539], ["C", "2i", 0.3869, 0.5755, 0.6901], ["O", "2i", 0.0296, 0.2342, 0.4936], ["O", "2i", 0.0699, 0.1979, 0.1632], ["O", "2i", 0.1628, 0.5637, 0.3319], ["O", "2i", 0.2241, 0.9848, 0.0844], ["O", "2i", 0.2418, 0.9883, 0.3635], ["O", "2i", 0.253, 0.574, 0.6087], ["O", "2i", 0.3164, 0.9784, 0.6387], ["O", "2i", 0.4497, 0.3256, 0.3018], ["O", "2i", 0.4692, 0.2478, 0.5789]]}}, "values": {"formation_energy_eV_per_atom": -0.691, "energy_above_hull_meV_per_atom": 247, "cohesive_energy_eV_per_atom": 4.79, "band_gap_eV": 2.62, "gap_is_direct": true, "least_direct_gap_eV": 2.62, "density_g_per_cm3": 2.13, "volume_Å3_per_atom": 9.15, "magnetic_order": "none", "covalent_groups_of_non_metals_per_formula_unit": {"C8H3NO6": 1, "H2O": 3}, "dimensions_of_bonding": 1, "is_polar": false, "nearest_neighbours_Å": {"H–O": 0.97, "H–C": 1.08, "N–O": 1.22, "C–O": 1.24, "C–C": 1.38, "Zn–O": 2.02}, "neighbours": {"N": "2 O at 1.22 and 1.24 Å (123° apart) and 1 C at 1.45 Å", "H1, H2, H3, H4, H6 and H9": "1 O at 0.97 to 0.98 Å, facing 1 O at 1.75 to 1.99 Å (O–H···O 147 to 173°)", "H5, H7 and H8": "1 C at 1.08 Å", "Zn": "6 O at 2.02 to 2.17 Å [ZnO₆ octahedron, angles 82 to 105°]", "C1, C3 and C4": "1 H at 1.08 Å and 2 C at 1.38 to 1.40 Å (C–C–C 118 to 121°)", "C2": "2 C at 1.38 and 1.39 Å and 1 N at 1.45 Å", "C5 and C6": "3 C at 1.39 to 1.51 Å", "C7 and C8": "2 O at 1.24 to 1.27 Å (126 to 127° apart) and 1 C at 1.50 to 1.51 Å", "O1, O3 and O5": "2 H at 0.97 to 0.98 Å (105 to 109° apart) and 1 Zn at 2.07 to 2.17 Å", "O2 and O4": "1 N at 1.22 to 1.24 Å", "O6, O7 and O9": "1 C at 1.26 to 1.27 Å and 1 Zn at 2.02 to 2.09 Å (C–O–Zn 122 to 133°)", "O8": "1 C at 1.24 Å"}, "lowest_mixture_of_other_formulas": [{"formula": "NH4HCO3", "space_group": "Pccn", "share_of_atoms": 0.357, "formation_energy_eV_per_atom": -0.965, "structure_is_from": "the Materials Project"}, {"formula": "H2O", "space_group": "R-3", "share_of_atoms": 0.214, "formation_energy_eV_per_atom": -1.067, "structure_is_from": "the Materials Project"}, {"formula": "C", "share_of_atoms": 0.196}, {"formula": "ZnCO3", "space_group": "R-3c", "share_of_atoms": 0.179, "formation_energy_eV_per_atom": -1.623, "structure_is_from": "the Materials Project"}, {"formula": "CO2", "space_group": "Pa-3", "share_of_atoms": 0.054, "formation_energy_eV_per_atom": -1.384, "structure_is_from": "the Materials Project"}], "energy_above_that_mixture_meV_per_atom": 247}, "measured": ["Measured at 294 K: a = 7.076 Å, b = 7.295 Å, c = 10.860 Å, α = 97.32°, β = 91.59° and γ = 100.62° (Guo and Guo, Acta Crystallographica C, 2007; COD 2016296). The relaxed volume is 6.1% smaller. In the measured cell, the relaxed fractional coordinates put every atom but H within 0.16 Å of its measured place, and every H within 0.30 Å. A measured place of H is often rough, above all where it was found with X-rays, which hardly see H and put it too near the atom that it is bonded to."], "notes_on_the_results": {"notes": ["DFT reaches this structure both by itself and after a learned potential has taken the relaxation's first steps. No distortion of lower symmetry was looked for, except any that an order of spins or orbitals brings, so the crystal may be unstable against one.", "Its volume ends 6% smaller than in the measured structure from which it began. The calculation leaves out thermal and zero-point expansion.", "The strongest bonds, judged by their lengths, form chains, and the shortest contact between those is H–O at 1.75 Å. Between atoms other than H it is O–O at 2.72 Å.", "No moments survive from a start with parallel spins.", "The band gap is direct, at Γ. The valence bands are as high at a point near k = (0.07, −0.16, 0.34), to within 0.01 eV. Here k is in the reciprocal axes of the conventional cell."]}, "run_times": {"relaxation_and_ground_state": ["The learned potential PET-MAD, first guess at the structure, which DFT may not use (56 atoms): 29 s on 4 vCPUs (AMD EPYC).", "r²SCAN+rVV10 single point, 2 runs (56 atoms, 24 k-points, spin-polarised): 17 to 23 s each on 16 vCPUs (AMD EPYC).", "r²SCAN+rVV10 relaxation, 4 runs (56 atoms): from 15 s (12 k-points, 5 steps) to 36 s (24 k-points, 10 steps) on 16 vCPUs (AMD EPYC), summing to 99 s.", "r²SCAN+rVV10 single point with band energies, 3 runs (56 atoms, 24 k-points): from 15 s (bands at 22 k-points) to 29 s (bands at 107 k-points) on 16 vCPUs (AMD EPYC), summing to 62 s.", "Together these used 56 vCPU-minutes."]}}